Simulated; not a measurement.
{"material": "amorphous SiO₂/largely crystalline HfO₂ with an oxide layer of 75% Al and 25% Sn", "family": "dipole layers between amorphous silica and largely crystalline hafnia", "design": {"dopant": "Sn", "codopant": "Al", "share": 75}, "added_cations_1e14_per_cm2": {"Al": 5.44, "Sn": 1.81}, "method": "Learned potentials made this structure. NEP89 quenched the two films, and PET-MAD relaxed them, and then, with every mass set to 25 u, melted the middle of the stack at 5000 K, held it at 3200 K for 4.5 ps, cooled it to 1400 K in 9 ps and then to 100 K, and relaxed it. r²SCAN at 500 eV (PAW, Γ point, dipole correction) then relaxed it for up to 12 steps, towards 0.12 eV/Å. Atoms tagged 0 stayed where the potentials put them, and those tagged 2 moved as one body. The undoped stacks' and crystalline oxides' values were calculated beforehand in the DFT code, with the same PAW files. A threshold shift is the vacuum step of a blank, which is the same stack with a layer of HfO₂, less this stack's.", "check_against_measurements": "This method missed its check: for six elements, differences between mean shifts were 0.32 V off, where 0.25 was allowed and predicting no change gives 0.44. That supports a large change's direction, and not its size. The other quantities are unchecked. Measured with Al alone, in other stacks: +40 mV for each 10¹⁴/cm² (Suarez-Segovia et al., IEEE Electron Device Letters), and +0.12 V for 0.56 nm of its oxide (Zheng et al., IEEE Transactions on Electron Devices, 2022). No measured shift was compared for Sn.", "limits": "There is no silicon channel, gate metal or fixed charge, and the layer was put at the interface by hand. The potentials have no explicit long-range electrostatics. PET-MAD's energies favour large dipoles more than r²SCAN's do, so it probably exaggerates differences between layers. The slab's free faces can set its gap. The melt's height is fixed by an assumed volume for each oxide, which the added thickness mostly repeats.", "note": "This is one small glass. Its step scatters from glass to glass by 0.6 to 1.2 V, depending on the layer, so only the mean of many is a prediction. A state's shares are as the DFT code divides it among the atoms, and another division would give other shares.", "zero_of_the_shifts": "The blank only adds HfO₂ to HfO₂, which should shift nothing, yet its vacuum step lies 0.26 ± 0.05 V from that of the stack with no layer, for an unknown cause. So the zero of these shifts is unsure by about that much, and those from the blank were mostly more negative than the measured ones. This layer's mean shift is negative from the blank and positive from the stack with no layer, so the calculation doesn't show which way it moves a threshold.", "threshold_shift_of_all_cells_V": {"mean": -0.05, "standard_error": 0.076, "cells": 117, "mean_from_the_stack_with_no_layer": 0.253}, "r2SCAN": {"vacuum_step_hafnia_less_silica_eV": -0.791, "slab_gap_eV": 2.142, "highest_filled_state_shares": {"O": 0.94, "Si": 0.0, "Hf": 0.06, "Al": 0.0, "Sn": 0.0}, "lowest_empty_state_shares": {"O": 0.5, "Si": 0.03, "Hf": 0.01, "Al": 0.02, "Sn": 0.44}, "threshold_shift_V": -0.759, "largest_force_left_eV_per_angstrom": 0.066, "dopants": {"Al": {"effective_coordination_number": 4.26, "oxygen_bond_angstrom": 1.805, "share_of_its_oxygens_on_Si": 0.45, "share_of_its_oxygens_on_Hf": 0.45}, "Sn": {"effective_coordination_number": 4.36, "oxygen_bond_angstrom": 1.996, "share_of_its_oxygens_on_Si": 0.33, "share_of_its_oxygens_on_Hf": 0.44}}, "Si_O_Si_bridges": 42, "oxygens_on_one_Si": 11, "O_O_bonds": 0}, "structure_from_the_learned_potentials": {"cell_angstrom": [10.5, 10.5, 29.0], "elements": "O O Si O O O O O O O Si O O O Si Si O O Si Si O O Si Si O O Si O Si Si O Si Si Si Si Si O Si Si O Si O Si O O O O O Si O O O O O O Si O O O O O O O Si O O Si O O O O O Hf O O Hf O O O O O Hf Hf Hf O Hf O O O O Hf O O O Hf O O Hf Hf O O O O O O O Hf O O O Hf Hf Hf O O O O O O O O Hf O O O Hf Hf Hf O Hf O Hf O O Hf O O O O Hf Hf Hf O O O Al Al O Al O Al O Sn O O O Sn O O Al O Al O O O", "tags": "010111010010110100001001011111000111000000000101000011110111110111111000211212212211112222212211112211211212211121122121221121121222211211221221111111111111111111111", "positions_angstrom": [[8.918, 8.432, 8.489], [3.354, 0.698, 12.066], [9.775, 1.052, 7.255], [7.914, 9.96, 10.23], [1.012, 0.06, 10.787], [5.795, 0.33, 11.247], [4.837, 8.443, 8.087], [2.637, 6.534, 13.754], [6.283, 1.078, 8.702], [0.777, 1.049, 6.668], [4.928, 1.228, 12.265], [5.702, 6.305, 5.658], [0.012, 2.382, 11.355], [5.074, 6.716, 10.108], [7.134, 6.383, 6.53], [2.494, 10.139, 11.244], [3.78, 4.45, 5.403], [2.109, 9.531, 5.543], [1.842, 8.138, 6.384], [5.511, 2.351, 8.057], [9.068, 10.095, 15.351], [2.535, 3.349, 7.357], [4.111, 5.93, 6.054], [7.921, 3.738, 10.47], [6.579, 3.515, 7.834], [1.905, 8.792, 12.215], [0.436, 1.41, 10.104], [6.25, 5.08, 17.809], [9.413, 0.38, 13.951], [8.518, 8.459, 10.064], [4.159, 5.885, 7.678], [8.142, 3.76, 7.556], [2.794, 3.078, 8.926], [10.301, 3.831, 12.132], [2.325, 5.101, 11.096], [3.052, 7.478, 12.46], [8.94, 2.442, 6.956], [2.239, 0.499, 6.241], [9.228, 8.556, 6.898], [8.087, 7.658, 6.129], [5.133, 6.892, 8.521], [8.111, 5.044, 6.531], [3.501, 2.99, 6.092], [4.367, 2.756, 9.126], [4.866, 2.257, 6.582], [8.768, 4.189, 11.792], [2.849, 6.98, 5.735], [6.661, 4.722, 10.406], [3.508, 9.333, 8.416], [3.264, 0.193, 7.522], [6.653, 6.576, 8.073], [2.259, 8.384, 7.953], [9.932, 8.261, 10.879], [3.236, 4.44, 12.212], [2.624, 6.703, 11.116], [6.342, 6.203, 11.012], [0.204, 7.961, 6.441], [2.514, 4.496, 9.634], [7.679, 2.14, 10.557], [10.099, 9.878, 12.904], [5.836, 5.758, 12.482], [10.457, 1.501, 14.514], [8.663, 4.085, 9.067], [6.934, 0.747, 10.182], [3.368, 9.593, 10.007], [10.445, 7.236, 13.263], [0.12, 8.51, 12.301], [1.785, 1.987, 9.458], [1.042, 10.431, 16.606], [9.102, 10.183, 6.646], [2.8, 1.732, 5.31], [9.939, 0.973, 8.875], [10.207, 8.066, 23.263], [4.831, 10.441, 19.966], [4.607, 6.686, 15.57], [6.706, 2.818, 23.266], [1.22, 8.128, 19.223], [1.459, 4.112, 23.638], [3.206, 1.343, 21.876], [4.879, 7.818, 19.582], [10.205, 9.318, 21.68], [3.207, 2.817, 23.264], [4.943, 1.098, 18.19], [10.104, 9.376, 19.595], [8.266, 1.565, 16.552], [6.933, 0.41, 15.223], [8.457, 1.673, 23.69], [3.206, 6.594, 21.878], [6.708, 6.593, 21.878], [8.455, 9.362, 23.638], [8.457, 5.481, 22.165], [3.196, 5.334, 17.977], [10.208, 6.596, 21.874], [1.456, 1.671, 23.688], [1.594, 1.345, 18.25], [6.295, 9.124, 14.936], [3.426, 2.436, 18.439], [10.166, 4.323, 19.497], [3.207, 8.067, 23.265], [4.956, 1.671, 23.689], [1.207, 2.931, 19.489], [0.554, 2.403, 16.786], [10.206, 1.344, 21.877], [8.331, 0.055, 20.1], [6.526, 7.864, 17.666], [4.957, 6.921, 23.69], [5.068, 6.648, 17.699], [6.706, 9.317, 21.681], [10.206, 4.068, 21.683], [6.639, 10.41, 17.982], [6.762, 8.862, 19.352], [8.06, 1.341, 18.513], [6.708, 8.066, 23.265], [1.547, 0.075, 19.972], [1.12, 7.28, 16.093], [4.952, 4.112, 23.638], [8.453, 4.113, 23.64], [4.914, 4.922, 20.076], [6.707, 1.344, 21.878], [6.249, 2.351, 19.066], [8.459, 6.921, 23.69], [4.956, 0.231, 22.165], [8.644, 8.15, 19.334], [3.192, 7.898, 17.679], [3.206, 4.067, 21.68], [3.089, 4.083, 19.556], [6.821, 4.276, 19.472], [1.455, 0.232, 22.162], [1.996, 4.66, 15.419], [4.956, 5.482, 22.165], [4.956, 9.361, 23.638], [8.455, 0.232, 22.165], [6.706, 4.066, 21.682], [0.149, 4.052, 13.774], [3.263, 9.083, 19.532], [1.455, 9.362, 23.636], [10.471, 5.336, 17.838], [1.518, 5.437, 20.005], [3.207, 9.316, 21.68], [10.207, 2.817, 23.266], [1.526, 6.481, 18.07], [1.456, 5.482, 22.165], [1.455, 6.921, 23.69], [8.451, 5.369, 20.099], [4.643, 4.0, 14.439], [9.992, 0.896, 16.34], [4.918, 4.256, 12.655], [9.982, 0.51, 18.275], [4.889, 8.232, 14.525], [5.381, 1.576, 16.264], [3.608, 5.361, 14.924], [8.656, 3.114, 19.097], [2.319, 9.055, 16.273], [3.229, 10.407, 17.894], [7.531, 7.317, 10.729], [3.471, 9.228, 14.803], [0.803, 5.999, 14.522], [5.239, 2.747, 11.923], [2.695, 2.078, 15.025], [4.372, 2.241, 14.96], [0.751, 4.942, 11.46], [1.153, 2.824, 15.129], [4.482, 8.056, 12.764], [5.244, 1.107, 13.858], [7.962, 0.948, 13.554]]}, "structure_after_r2SCAN": {"cell_angstrom": [10.5, 10.5, 29.0], "elements": "O O Si O O O O O O O Si O O O Si Si O O Si Si O O Si Si O O Si O Si Si O Si Si Si Si Si O Si Si O Si O Si O O O O O Si O O O O O O Si O O O O O O O Si O O Si O O O O O Hf O O Hf O O O O O Hf Hf Hf O Hf O O O O Hf O O O Hf O O Hf Hf O O O O O O O Hf O O O Hf Hf Hf O O O O O O O O Hf O O O Hf Hf Hf O Hf O Hf O O Hf O O O O Hf Hf Hf O O O Al Al O Al O Al O Sn O O O Sn O O Al O Al O O O", "tags": "010111010010110100001001011111000111000000000101000011110111110111111000211212212211112222212211112211211212211121122121221121121222211211221221111111111111111111111", "positions_angstrom": [[8.918, 8.432, 8.489], [3.242, 0.756, 11.997], [9.775, 1.052, 7.255], [7.814, 9.955, 10.225], [0.918, 0.092, 10.816], [5.688, 0.413, 11.239], [4.837, 8.443, 8.087], [2.391, 6.549, 13.743], [6.283, 1.078, 8.702], [0.777, 1.049, 6.668], [4.792, 1.317, 12.226], [5.702, 6.305, 5.658], [-0.032, 2.452, 11.294], [5.029, 6.736, 10.105], [7.134, 6.383, 6.53], [2.4, 10.148, 11.226], [3.78, 4.45, 5.403], [2.109, 9.531, 5.543], [1.842, 8.138, 6.384], [5.511, 2.351, 8.057], [8.643, 10.225, 15.371], [2.535, 3.349, 7.357], [4.111, 5.93, 6.054], [7.857, 3.757, 10.443], [6.579, 3.515, 7.834], [1.762, 8.828, 12.218], [0.42, 1.447, 10.094], [5.671, 5.301, 17.779], [9.054, 0.403, 13.931], [8.456, 8.473, 10.047], [4.159, 5.885, 7.678], [8.142, 3.76, 7.556], [2.794, 3.078, 8.926], [10.223, 3.9, 12.058], [2.228, 5.158, 11.038], [2.875, 7.497, 12.486], [8.94, 2.442, 6.956], [2.239, 0.499, 6.241], [9.228, 8.556, 6.898], [8.087, 7.658, 6.129], [5.133, 6.892, 8.521], [8.111, 5.044, 6.531], [3.501, 2.99, 6.092], [4.367, 2.756, 9.126], [4.866, 2.257, 6.582], [8.681, 4.232, 11.76], [2.849, 6.98, 5.735], [6.603, 4.743, 10.351], [3.508, 9.333, 8.416], [3.264, 0.193, 7.522], [6.653, 6.576, 8.073], [2.259, 8.384, 7.953], [9.858, 8.346, 10.87], [3.107, 4.496, 12.169], [2.539, 6.761, 11.094], [6.292, 6.204, 11.002], [0.204, 7.961, 6.441], [2.474, 4.507, 9.6], [7.623, 2.16, 10.565], [9.912, 9.908, 12.988], [5.766, 5.776, 12.464], [10.028, 1.599, 14.465], [8.663, 4.085, 9.067], [6.874, 0.766, 10.203], [3.29, 9.584, 10.006], [10.255, 7.27, 13.208], [-0.025, 8.586, 12.319], [1.806, 1.964, 9.462], [0.49, 10.573, 16.684], [9.102, 10.183, 6.646], [2.8, 1.732, 5.31], [9.939, 0.973, 8.875], [9.566, 8.467, 23.244], [4.226, 10.809, 19.956], [4.164, 6.823, 15.725], [6.066, 3.219, 23.246], [0.621, 8.49, 19.238], [0.819, 4.512, 23.618], [2.566, 1.744, 21.856], [4.248, 8.176, 19.727], [9.564, 9.718, 21.66], [2.566, 3.218, 23.244], [4.385, 1.408, 18.162], [9.508, 9.739, 19.586], [7.784, 1.775, 16.455], [6.537, 0.538, 15.202], [7.816, 2.073, 23.67], [2.566, 6.995, 21.858], [6.067, 6.994, 21.858], [7.814, 9.762, 23.618], [7.816, 5.882, 22.145], [2.537, 5.631, 17.981], [9.567, 6.996, 21.854], [0.815, 2.071, 23.668], [1.038, 1.667, 18.249], [5.889, 9.25, 15.094], [2.865, 2.75, 18.473], [9.528, 4.706, 19.465], [2.566, 8.468, 23.245], [4.316, 2.072, 23.67], [0.582, 3.294, 19.408], [0.122, 2.607, 16.661], [9.565, 1.745, 21.857], [7.754, 0.474, 20.079], [5.888, 8.099, 17.817], [4.316, 7.322, 23.67], [4.455, 6.851, 17.931], [6.065, 9.717, 21.661], [9.565, 4.469, 21.664], [6.085, 10.701, 17.993], [6.148, 9.212, 19.412], [7.5, 1.669, 18.436], [6.067, 8.467, 23.245], [0.944, 0.445, 19.966], [0.734, 7.501, 16.042], [4.312, 4.513, 23.618], [7.812, 4.514, 23.62], [4.293, 5.369, 19.984], [6.066, 1.745, 21.858], [5.69, 2.64, 19.052], [7.818, 7.321, 23.67], [4.316, 0.632, 22.145], [8.036, 8.529, 19.397], [2.65, 8.199, 17.746], [2.566, 4.468, 21.66], [2.444, 4.409, 19.549], [6.225, 4.557, 19.46], [0.815, 0.632, 22.143], [1.696, 4.767, 15.455], [4.316, 5.882, 22.146], [4.315, 9.762, 23.618], [7.814, 0.633, 22.145], [6.066, 4.467, 21.662], [0.019, 4.113, 13.686], [2.669, 9.426, 19.559], [0.814, 9.762, 23.616], [9.866, 5.706, 17.808], [0.881, 5.794, 19.996], [2.566, 9.716, 21.661], [9.566, 3.218, 23.246], [0.919, 6.84, 18.081], [0.815, 5.882, 22.146], [0.815, 7.322, 23.67], [7.816, 5.707, 20.073], [4.353, 4.107, 14.452], [9.513, 1.107, 16.301], [4.758, 4.345, 12.684], [9.428, 0.867, 18.25], [4.506, 8.332, 14.689], [4.914, 1.743, 16.239], [3.318, 5.444, 15.01], [8.064, 3.484, 18.946], [1.884, 9.345, 16.281], [2.684, 10.718, 17.865], [7.486, 7.316, 10.711], [3.079, 9.356, 14.835], [0.557, 6.125, 14.56], [5.125, 2.842, 11.941], [2.311, 2.165, 14.868], [3.986, 2.346, 14.877], [0.644, 5.009, 11.352], [0.778, 2.917, 15.013], [4.274, 8.079, 12.905], [4.962, 1.212, 13.845], [7.6, 0.877, 13.443]]}, "run_times": ["melt and quench of 2 cells with the learned potential PET-MAD, 64 runs (165 atoms): 2,051 to 6,573 s each on 4 vCPUs (AMD EPYC, Intel Xeon).", "r²SCAN relaxation, 127 runs (165 atoms): 98 to 1,062 s each on 16 vCPUs (AMD EPYC, Intel Xeon).", "HSE06 single point, 3 runs (165 atoms): 389 to 684 s each on 16 vCPUs (AMD EPYC)."]}